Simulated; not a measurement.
{"title": "GeH₂* → GeH* + H*, bridging neighbouring atoms of two dimers in one row (Si and Si) on Si(001)-2×1", "sort": "decomposition of an adsorbed fragment", "process": "epitaxy on Si from the vapour, or its doping, pretreatment or contamination", "equation": "GeH₂* → GeH* + H*", "surface": "Si(001)-2×1: rows of dimers, eight to a cell. It is clean but for the reacting site. The site is neighbouring atoms of two dimers in one row (Si and Si), which the group bridges. In the equation, * marks a group on the surface.", "series": [{"series": "decomposition of an adsorbed fragment, as the reaction changes (crystal: Si; face: (001)-2×1; cover of the other sites: none; bridging neighbouring atoms of two dimers in one row (Si and Si))", "what_changes": "the reaction", "here": "GeH₂* → GeH* + H*"}, {"series": "decomposition of an adsorbed fragment, as the site changes (reaction: GeH₂* → GeH* + H*; crystal: Si; face: (001)-2×1; cover of the other sites: none)", "what_changes": "the site", "here": "bridging neighbouring atoms of two dimers in one row (Si and Si)"}, {"series": "decomposition of an adsorbed fragment, as the crystal changes (reaction: GeH₂* → GeH* + H*; face: (001)-2×1; cover of the other sites: none; site: neighbouring atoms of two dimers in one row, bridged)", "what_changes": "the crystal", "here": "Si, bridging neighbouring atoms of two dimers in one row (Si and Si)"}, {"series": "decomposition of an adsorbed fragment, as the crystal changes (reaction: GeH₂* → GeH* + H*; face: (001)-2×1; cover of the other sites: none; strain: that of growth on Si; bridging neighbouring atoms of two dimers in one row (Si and Si))", "what_changes": "the crystal", "here": "Si"}, {"series": "decomposition of an adsorbed fragment, as the top layers change (reaction: GeH₂* → GeH* + H*; crystal: Si; face: (001)-2×1; cover of the other sites: none; site: neighbouring atoms of two dimers in one row, bridged)", "what_changes": "the top layers", "here": "the crystal's own, bridging neighbouring atoms of two dimers in one row (Si and Si)"}], "method": {"slab": "The slab has 7 atomic layers, and was built at the bulk's r²SCAN+rVV10 lattice constants. Its lowest two layers are held, as is the underside's ending of H. The top's reconstruction and cover were chosen, and weren't tested against others. For this record DFT relaxed all but the 64 held atoms of the slab's 147 (GeSi₁₁₂H₃₄), in a periodic cell of 15.37 by 15.37 Å at 90° (2.36 nm²) that is 25 Å high.", "dft": "Plane-wave PAW DFT in our DFT code, with a cutoff of 510 eV (around which the plane waves fade out), the single k-point (0.25, 0.25), Gaussian smearing of 0.02 eV and a dipole correction. Structures were converged on r²SCAN+rVV10's own forces, to 0.03 eV/Å unless a doubt says otherwise, by our optimiser, in which a learned potential only chooses the next point. Each energy is then a single point with a search for lower electronic states, magnetic ones included. The values in HSE06-D3(BJ), rev-vdW-DF2 and RPBE are such single points on r²SCAN+rVV10's structures, and not those methods' own minima or saddles. RPBE has no dispersion term, so can put a state that dispersion binds, as it does a large adsorbed molecule, far too high.", "search": "Paths were searched with the potential PET-MAD (PET-MAD-S 1.6, learned from r²SCAN without spin), with D3(BJ) added. From 4 choices of reacting atoms it relaxed 99 poses with the bonds half made, tried to climb from 5 of them to saddles, and drove the bonds from 10 other starts, and found 15 paths, repeats included. The choices were of these sorts: the group's H moves to a surface Si atom that is bonded to its site; the group's H moves to a surface Si atom that is three or more bonds from its site. 3 of the lowest paths were then tried in DFT. The record gives one that runs downhill from the gas if there is one, and otherwise the lowest, preferring those without side reactions. Each saddle has a negative curvature in DFT, and was followed down on both sides. A lower path, or another reaction altogether, may exist.", "zero_point_terms": "They are harmonic, from the vibrations of 8 atoms at and around the reacting bonds, with all the others held. Each is for r²SCAN+rVV10's own states, and needn't suit a method whose value is between others. ", "warnings": "The optimiser's points go through the program's interface for dynamics, which can warn of a trajectory's energy whenever the search jumps to an unrelated structure. A real change of electronic state at a given structure shows against its single point, and is then listed as a doubt."}, "known_errors": ["This sort of step missed our check against measurements. Against a barrier that we estimated from the measured lifetime of SiH₃ on Si(001) and an assumed prefactor, with zero-point terms added and the lowest of our mechanisms, r²SCAN+rVV10 was 0.34 eV too low (36% of its size). On the same structures the error was 0.34 eV (37%) in HSE06-D3(BJ), 0.53 eV (56%) in rev-vdW-DF2, 0.40 eV (43%) in RPBE.", "In 94 random steps of this kind, a second search with two to four times the tries found a path more than 0.1 eV lower, or one with no barrier, in 6, where barriers averaged 1.0 eV. Six slower ones hadn't ended, and neither search can find a mechanism that wasn't among its routes.", "On our structures, mostly of non-metals, VASP's single points repeated 133 of r²SCAN+rVV10's barriers to 0.008 eV on average (1% of their mean size), and 159 reaction energies to 0.012 eV (1%). A finer k-mesh moved such values by under 0.01 eV on average (under 1%), and by 0.17 eV at most.", "Energies are electronic ones, extrapolated to no smearing, with no zero-point, thermal or entropy terms and no spin–orbit coupling. They hold for this slab and coverage, and the slab's size wasn't varied for this case."], "doubts": ["Some of these results are doubtful; see the notes after them."], "reacting_bonds": {"site_and_mechanism": "the group's H moves to a surface Si atom that is bonded to its site", "bonds_to_form": ["H147–Si16"], "bonds_to_break": ["Ge145–H147"]}, "outcome": "One saddle was found on the path.", "values": [{"quantity": "barrier", "definition": "The energy of the saddle less that of the surface before the step. The path itself starts 0.15 eV above the latter, and no barrier between those two was calculated.", "eV": {"r²SCAN+rVV10": 0.81, "HSE06-D3(BJ)": 0.93, "rev-vdW-DF2": 0.51, "RPBE": 0.57}, "agreement": "The slab's 3 methods with dispersion span 0.42 eV, or 52% of r²SCAN+rVV10's value.", "zero_point_term_to_add_eV": {"r²SCAN+rVV10": -0.09}}, {"quantity": "reverse barrier", "definition": "The energy of the saddle less that of the path's end.", "eV": {"r²SCAN+rVV10": 0.94, "HSE06-D3(BJ)": 0.95, "rev-vdW-DF2": 0.81, "RPBE": 0.83}, "agreement": "The slab's 3 methods with dispersion span 0.14 eV, or 15% of r²SCAN+rVV10's value.", "zero_point_term_to_add_eV": {"r²SCAN+rVV10": -0.09}}, {"quantity": "reaction energy", "definition": "The energy of the path's end less that of the surface before the step. It's negative where the step releases energy. The product is the minimum in which this path ends, and may not be the lowest.", "eV": {"r²SCAN+rVV10": -0.13, "HSE06-D3(BJ)": -0.03, "rev-vdW-DF2": -0.3, "RPBE": -0.26}, "agreement": "The slab's 3 methods with dispersion agree on the sign, and span 0.27 eV, or 208% of r²SCAN+rVV10's value. RPBE, without dispersion, has the same sign as r²SCAN+rVV10.", "zero_point_term_to_add_eV": {"r²SCAN+rVV10": 0.0}}, {"quantity": "reaction energy to the lowest product found", "definition": "The same equation's energy, to the lowest product of a separate search over sites and conformers, which a learned potential proposed and DFT relaxed. No path to that product was calculated. This case's series take this value. Its route or site, before it relaxed: the group's H moves to a surface Si atom that is bonded to its site. In it Si16 is bonded to H147, Si28, Si32 and Si15; Ge145 is bonded to H146, Si15, Si11 and Si27; H147 is bonded to Si16.", "eV": {"r²SCAN+rVV10": -0.74, "HSE06-D3(BJ)": -0.71, "rev-vdW-DF2": -0.94, "RPBE": -0.81}, "agreement": "The slab's 3 methods with dispersion agree on the sign, and span 0.23 eV, or 31% of r²SCAN+rVV10's value. RPBE, without dispersion, has the same sign as r²SCAN+rVV10."}], "rate_constants": {"about": "log₁₀ of rates in s⁻¹ over one saddle at one site, by harmonic transition-state theory. Each takes its method's energies, and r²SCAN+rVV10's quantum vibrations of the atoms that the zero-point terms cover, with those under 50 cm⁻¹ raised to that. The spread is that of the methods with dispersion. It isn't the whole error, since tunnelling, other paths, anharmonic motion and the other atoms' entropy are left out. None is given where a barrier is too low for the theory, or from a molecule that the method binds by under 3kT. They haven't been checked against measurements, and aren't rates of growth or etching.", "tables": [{"of": "From the surface before the step over the saddle.", "rates": [{"celsius": 400, "log10_per_second": {"r²SCAN+rVV10": 7.4, "HSE06-D3(BJ)": 6.6, "rev-vdW-DF2": 9.7, "RPBE": 9.2}, "spread_in_decades": 3.1}, {"celsius": 600, "log10_per_second": {"r²SCAN+rVV10": 8.7, "HSE06-D3(BJ)": 8.1, "rev-vdW-DF2": 10.4, "RPBE": 10.1}, "spread_in_decades": 2.3}, {"celsius": 800, "log10_per_second": {"r²SCAN+rVV10": 9.6, "HSE06-D3(BJ)": 9.0, "rev-vdW-DF2": 10.9, "RPBE": 10.7}, "spread_in_decades": 1.9}, {"celsius": 1000, "log10_per_second": {"r²SCAN+rVV10": 10.1, "HSE06-D3(BJ)": 9.7, "rev-vdW-DF2": 11.3, "RPBE": 11.1}, "spread_in_decades": 1.6}]}, {"of": "Backwards from the path's end over the saddle. ", "rates": [{"celsius": 400, "log10_per_second": {"r²SCAN+rVV10": 6.7, "HSE06-D3(BJ)": 6.6, "rev-vdW-DF2": 7.6, "RPBE": 7.5}, "spread_in_decades": 1.0}, {"celsius": 600, "log10_per_second": {"r²SCAN+rVV10": 8.2, "HSE06-D3(BJ)": 8.1, "rev-vdW-DF2": 8.9, "RPBE": 8.8}, "spread_in_decades": 0.8}, {"celsius": 800, "log10_per_second": {"r²SCAN+rVV10": 9.2, "HSE06-D3(BJ)": 9.1, "rev-vdW-DF2": 9.7, "RPBE": 9.7}, "spread_in_decades": 0.6}, {"celsius": 1000, "log10_per_second": {"r²SCAN+rVV10": 9.8, "HSE06-D3(BJ)": 9.8, "rev-vdW-DF2": 10.3, "RPBE": 10.2}, "spread_in_decades": 0.5}]}]}, "notes": ["HSE06-D3(BJ)'s values are less sure, since the program warned of the surface before the step, the saddle and the path's end (dispersion reference change)."], "states": {"about": "All of these are r²SCAN+rVV10's, unless a key names another method. An atom's number is its place in the cell, and a bonded neighbour is any atom within about 1.3 times the sum of the covalent radii, which at a saddle can be a mere contact. Energies count from the surface before the step, with any arriving gas far away. An imaginary wavenumber is from DFT's curvature along a direction that the optimiser's model gave, so its size is a lower limit. Stiff vibrations are the harmonic ones above 1300 cm⁻¹, of the atoms around the reacting bonds alone. Bader's charges are left out where their basins were doubtful, and on a slab with covalent bonds between like atoms, where their signs can mislead. Löwdin's are on another scale, and are too positive by the electrons that their orbitals miss, as their mean shows. Atoms' moments are Hirshfeld's. A slab's gap and edges are those of the whole thin slab at its k-points, surface states and underside included, so they aren't the material's own. Those points omit Γ, so they can overstate even the slab's gap, and serve only to compare states. The dipole is the whole cell's, and is positive where its positive end is on top.", "in_order": [{"state": "the surface before the step", "is": "a minimum", "energy_eV": 0.0, "lengths_Å": {"H147–Si16": 4.45, "Ge145–H147": 1.54}, "stiff_vibrations_per_cm": [2051, 2079], "bonded_neighbours_Å": {"Si16": "Si28 2.34, Si32 2.34, Si15 2.39", "Ge145": "H147 1.54, H146 1.54, Si11 2.46, Si15 2.47", "H147": "Ge145 1.54"}, "loewdin_charges_e": {"Si16": 0.05, "Ge145": 0.21, "H147": -0.02, "mean of all atoms": 0.04}, "moments_muB": {"cell": 0.0, "Si16": -0.56, "Si12": 0.56}, "gap_eV": {"r²SCAN+rVV10": 0.53, "HSE06-D3(BJ)": 0.88}, "band_edges_from_the_vacuum_eV": {"r²SCAN+rVV10": {"highest_filled": -5.13, "lowest_empty": -4.59}, "HSE06-D3(BJ)": {"highest_filled": -5.27, "lowest_empty": -4.39}}, "dipole_e_Å": -0.15}, {"state": "the path's start", "is": "a minimum", "energy_eV": 0.15, "lengths_Å": {"H147–Si16": 4.3, "Ge145–H147": 1.54}}, {"state": "the saddle", "is": "a saddle", "energy_eV": 0.81, "lengths_Å": {"H147–Si16": 1.8, "Ge145–H147": 1.8}, "angles_deg": {"Ge145–H147–Si16": 116}, "imaginary_wavenumber_per_cm": 521, "stiff_vibrations_per_cm": [1993], "bonded_neighbours_Å": {"Si16": "H147 1.80, Si28 2.34, Si15 2.38, Si32 2.41", "Ge145": "H146 1.55, H147 1.80, Si15 2.47, Si11 2.48", "H147": "Ge145 1.80, Si16 1.80"}, "loewdin_charges_e": {"Si16": 0.04, "Ge145": 0.18, "H147": -0.03, "mean of all atoms": 0.04}, "gap_eV": {"r²SCAN+rVV10": 0.37, "HSE06-D3(BJ)": 0.63}, "dipole_e_Å": -0.13}, {"state": "the path's end", "is": "a minimum", "energy_eV": -0.13, "lengths_Å": {"H147–Si16": 1.49, "Ge145–H147": 3.4}, "stiff_vibrations_per_cm": [1981, 2152], "bonded_neighbours_Å": {"Si16": "H147 1.49, Si28 2.33, Si32 2.33, Si15 2.37", "Ge145": "H146 1.55, Si11 2.38, Si12 2.58, Si15 2.64", "H147": "Si16 1.49"}, "loewdin_charges_e": {"Si16": 0.17, "Ge145": 0.13, "H147": -0.05, "mean of all atoms": 0.04}, "gap_eV": {"r²SCAN+rVV10": 0.64, "HSE06-D3(BJ)": 1.01}, "dipole_e_Å": -0.15, "other_bonds_since_the_reactants": "Si12–Ge145 formed"}]}, "structures": {"about": "Positions in Å of the reacting groups and the atoms that hold them, with the vacuum along +z. The slab is periodic in its plane, so two bonded atoms may be printed a cell apart. The minima and saddles are r²SCAN+rVV10's.", "the path's start": "Si11 8.36 7.90 14.98; Si12 10.68 7.73 14.52; Si15 8.50 11.33 14.97; Si16 10.91 11.47 15.28; Si28 11.47 9.75 13.74; Si32 11.42 13.30 13.84; Ge145 7.71 9.65 16.60; H146 6.17 9.57 16.62; H147 8.22 9.57 18.04", "the saddle": "Si11 8.38 7.87 15.03; Si12 10.69 7.72 14.58; Si15 8.40 11.39 14.93; Si16 10.77 11.43 15.06; Si28 11.47 9.68 13.67; Si32 11.47 13.39 13.85; Ge145 8.85 9.68 16.65; H146 8.58 9.67 18.18; H147 10.51 10.34 16.46", "the path's end": "Si11 8.30 7.75 14.77; Si12 10.66 7.90 14.98; Si15 8.59 11.23 15.03; Si16 10.94 11.50 14.89; Si28 11.45 9.63 13.61; Si32 11.48 13.45 13.74; Ge145 9.04 9.13 16.57; H146 9.05 8.95 18.10; H147 11.52 11.43 16.26"}, "notes_on_the_results": {"doubts": ["A further relaxation, which began with an unpaired electron on each lone dangling bond, lowered the surface before the step by 0.30 eV in r²SCAN+rVV10, and the values use that form. The way to it wasn't calculated, and any other state with two such bonds may be too high by about as much.", "The program warned of the lowest product in HSE06-D3(BJ) (dispersion reference change)."]}, "run_times": ["relaxations with the learned potential PET-MAD and D3(BJ) (147 atoms): 66 s on 8 vCPUs (AMD EPYC).", "r²SCAN+rVV10 relaxation in our DFT code, with the learned potential PET-MAD choosing the steps, 8 runs (147 to 149 atoms): 89 to 212 s each on 16 vCPUs (AMD EPYC, Intel Xeon).", "r²SCAN+rVV10 single point in our DFT code, with a search for lower electronic states, 10 runs (147 atoms): 149 to 777 s each on 16 vCPUs (AMD EPYC, Intel Xeon).", "search for the step's paths with the learned potential PET-MAD and D3(BJ) (147 atoms): 948 s on 16 vCPUs (AMD EPYC).", "r²SCAN+rVV10 search for saddles and their ends in our DFT code, with the learned potential PET-MAD choosing the steps (147 atoms): 1,448 s on 16 vCPUs (AMD EPYC).", "rev-vdW-DF2 single point in our DFT code, with a search for lower electronic states, 2 runs (147 atoms): 67 to 161 s each on 16 vCPUs (AMD EPYC).", "RPBE single point in our DFT code, with a search for lower electronic states, 2 runs (147 atoms): 138 to 307 s each on 16 vCPUs (Intel Xeon).", "HSE06-D3(BJ) single point in our DFT code, with a search for lower electronic states, 2 runs (147 atoms): 493 to 522 s each on 16 vCPUs (AMD EPYC).", "rev-vdW-DF2 single points on 2 structures in our DFT code, with a search for lower electronic states (147 atoms): 129 s on 16 vCPUs (AMD EPYC).", "RPBE single points on 2 structures in our DFT code, with a search for lower electronic states (147 atoms): 345 s on 16 vCPUs (Intel Xeon).", "HSE06-D3(BJ) single points on 2 structures in our DFT code, with a search for lower electronic states (147 atoms): 3,989 s on 16 vCPUs (Intel Xeon).", "r²SCAN+rVV10 force constants by finite differences in our DFT code, 3 runs (147 atoms): 654 to 2,397 s each on 16 vCPUs (AMD EPYC).", "search for the lowest product with the learned potential PET-MAD and D3(BJ) (147 atoms): 697 s on 16 vCPUs (AMD EPYC)."]}